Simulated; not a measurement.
{"formula": "RbPtTeO6", "space_group": "P312", "property": "band gap", "method": {"name": "HSE06, without phonons or spin–orbit coupling", "program": "dft", "known_error": "We have no test on such magnets, and in our tests on 44 magnetic insulators of 3d metals HSE06 missed the measured gap by 0.7 eV on average."}, "notes": ["The least direct gap is taken within one spin.", "HSE06's band edges were sought on its k-mesh, at points where the ground state's bands lie at or near their edges, and where its own levels pointed to a narrower gap. So a place that symmetry doesn't fix is usually taken from those bands, and is only rough.", "HSE06 with spin–orbit coupling isn't set up here for magnets.", "Spin–orbit coupling, which is left out, may change this gap.", "Coordinates of k are in the reciprocal axes of the conventional cell.", "The remaining notes are on the crystal's structure and ground state.", "The ground state's two gaps alone don't show whether spin–orbit coupling has inverted the bands.", "Without a U, r²SCAN can turn an insulating oxide or halide with moments into a metal.", "r²SCAN can give a metal moments that are too large, or that the real one lacks, and can choose the wrong order."], "caution": "Some of these results are doubtful; see the notes after them.", "values": {"band_gap_eV": 1.14, "gap_type": "indirect, but nearly direct", "valence_top_at": "M", "conduction_bottom_at": "near k = (0.22, 0, 0)", "least_direct_gap_eV": 1.17, "least_direct_gap_at": "M", "band_gap_with_spin_orbit_eV": null, "sizes_of_the_largest_moments_within_atomic_spheres_μB": {"Pt": 0.33, "O": 0.21}}, "structure": {"cell": {"a": 5.213, "c": 6.41}, "sites": [["Rb", "1a", 0, 0, 0], ["Pt", "1d", "1/3", "2/3", 0.5], ["Te", "1f", "2/3", "1/3", 0.5], ["O", "6l", 0.3783, 0.0047, 0.6696]], "relaxed_in": "r²SCAN", "starting_structure": "a calculated one from the Alexandria database"}, "ground_state": {"method": "r²SCAN", "program": "dft", "energy_above_hull_meV_per_atom": 40, "band_gap_eV": 0.0, "band_gap_with_spin_orbit_eV": 0.1, "magnetic_order": "ferromagnetic", "kind_of_order_is_decided_in_this_method": false}, "notes_on_the_results": {"notes": ["Both edges belong to the minority spin.", "HSE06 can hold up moments and open a false gap in a compound of a 4d or 5d metal that is really a metal, as many ruthenates and molybdates are.", "The structure was relaxed as a metal's, since r²SCAN leaves it no gap.", "The remaining notes are on the crystal's structure and ground state.", "The magnetic order is undecided, since the lowest states are too close to rank with confidence.", "A distortion to a lower symmetry strains the crystal by up to 1.7% and shifts atoms by up to 0.04 Å, which is averaged out in the structure that is given."]}, "run_times": {"this_property": ["HSE06 single point with band energies, 2 runs (9 atoms, 90 k-points, spin-polarised): 36 s (bands at 7 k-points) and 55 s (bands at 5 k-points) on 16 vCPUs (AMD EPYC)."]}}